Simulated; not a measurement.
{"formula": "CsBi4Te6", "space_group": "C2/m", "property": "relaxed structure and ground state", "method": {"name": "LAK", "program": "VASP 6.6.1", "in_general": "The crystal is relaxed with density functional theory in VASP, a plane-wave PAW code, using LAK, a meta-GGA functional, with spin. DFT starts from a learned potential's guess (PET-MAD or PET-OMat) where that lies near the starting structure, and from the starting structure too where the guess goes far. A few collinear magnetic orders are tried wherever a moment survives, and the relaxation keeps the starting symmetry unless such an order lowers it. All this is at 0 K, for perfectly ordered crystals, without zero-point energy, spin–orbit coupling, a Hubbard U or long-range dispersion forces. VASP gives the energies, forces and stresses, and our own optimiser moves the atoms and the cell, with the stress corrected for the finite cutoff.", "caveats": ["Spin–orbit coupling, which is left out, may narrow or close this gap. In our tests on 266 insulators with bismuth, pooled over methods from PBE and r²SCAN to hybrids and G₀W₀, it took 0.45 eV off the gap in the median, and up to 1.7."]}, "caution": "Some of these results are doubtful; see the notes after them.", "values": {"volume_Å3_per_atom": 41.28, "density_g_per_cm3": 6.34, "formation_energy_eV_per_atom": -0.359, "band_gap_eV": 0.54, "least_direct_gap_eV": 0.54, "magnetic_order": "none"}, "structure": {"cell": {"a": 54.463, "b": 4.542, "c": 14.89, "beta": 99.45}, "sites": [["Cs", "4i", 0.0589, 0, 0.0289], ["Cs", "4i", 0.312, 0, 0.9787], ["Bi", "4i", 0.0142, 0, 0.2951], ["Bi", "4i", 0.0426, 0, 0.6547], ["Bi", "4i", 0.1346, 0, 0.2579], ["Bi", "4i", 0.1659, 0, 0.5982], ["Bi", "4i", 0.2644, 0, 0.2399], ["Bi", "4i", 0.2881, 0, 0.5895], ["Bi", "4i", 0.3845, 0, 0.2116], ["Bi", "4i", 0.4108, 0, 0.5445], ["Te", "4i", 0.0827, 0, 0.3026], ["Te", "4i", 0.1078, 0, 0.6063], ["Te", "4i", 0.1255, 0, 0.9247], ["Te", "4i", 0.2055, 0, 0.2587], ["Te", "4i", 0.2238, 0, 0.5712], ["Te", "4i", 0.2394, 0, 0.8969], ["Te", "4i", 0.3239, 0, 0.2564], ["Te", "4i", 0.343, 0, 0.5667], ["Te", "4i", 0.3766, 0, 0.8782], ["Te", "4i", 0.4402, 0, 0.2041], ["Te", "4i", 0.4644, 0, 0.5165], ["Te", "4i", 0.4906, 0, 0.8435]], "relaxed_in": "LAK", "starting_structure": "a measured one from the Crystallography Open Database", "before_relaxation": {"space_group": "C2/m", "cell": {"a": 51.68, "b": 4.385, "c": 14.458, "beta": 101.48}, "sites": [["Cs", "4i", 0.0544, 0, 0.0091], ["Cs", "4i", 0.313, 0, 0.984], ["Bi", "4i", 0.015, 0, 0.2875], ["Bi", "4i", 0.0395, 0, 0.636], ["Bi", "4i", 0.1362, 0, 0.2502], ["Bi", "4i", 0.1627, 0, 0.5917], ["Bi", "4i", 0.2647, 0, 0.2411], ["Bi", "4i", 0.2876, 0, 0.5888], ["Bi", "4i", 0.3856, 0, 0.2222], ["Bi", "4i", 0.4115, 0, 0.5632], ["Te", "4i", 0.0799, 0, 0.2845], ["Te", "4i", 0.1043, 0, 0.6001], ["Te", "4i", 0.1235, 0, 0.921], ["Te", "4i", 0.202, 0, 0.2563], ["Te", "4i", 0.2249, 0, 0.5766], ["Te", "4i", 0.2396, 0, 0.9015], ["Te", "4i", 0.3245, 0, 0.2572], ["Te", "4i", 0.3467, 0, 0.5726], ["Te", "4i", 0.3772, 0, 0.891], ["Te", "4i", 0.4426, 0, 0.2194], ["Te", "4i", 0.4678, 0, 0.5388], ["Te", "4i", 0.4924, 0, 0.8594]]}}, "measured": ["Measured at an unlisted temperature: a = 51.680 Å, b = 4.385 Å, c = 14.458 Å and β = 101.48° (Lin et al., Dalton Transactions, 2016; COD 7039715). The relaxed volume is 13.2% larger. In the measured cell, the relaxed fractional coordinates put the farthest atom 0.34 Å from its measured place."], "notes_on_the_results": {"notes": ["Relaxed CsBi₄Te₆: space group C2/m, 44 atoms in the primitive cell, 41.28 Å³ per atom, 6.34 g/cm³", "Neighbours: Cs1 has 10 Te (8 at 4.07 to 4.22 and 2 at 4.82 Å) and 2 Cs at 4.54 Å. Cs2 has 9 Te at 3.94 to 4.26 Å. Bi1 has 5 Te (2 at 3.05, 2 at 3.65 and 1 at 3.71 Å) and 1 Bi at 3.30 Å. Bi2 has 5 Te (2 at 3.13, 2 at 3.39 and 1 at 3.74 Å) and 1 Bi at 3.30 Å. Bi3 has 5 Te (1 at 3.01, 2 at 3.04 and 2 at 3.52 Å) [1 more Te at 3.86 Å]. Bi4 and Bi6 have 6 Te at 3.07 to 3.46 Å [BiTe₆ octahedron, uneven bonds, angles 82 to 95°]. Bi5 has 6 Te at 3.03 to 3.59 Å [BiTe₆ octahedron, uneven bonds, angles 78 to 97°]. Bi7 has 6 Te (3 at 3.03 to 3.05 and 3 at 3.48 to 3.51 Å). Bi8 has 5 Te (1 at 3.02, 2 at 3.19 and 2 at 3.24 Å) [BiTe₅ square pyramid; 1 more Te at 3.76 Å]. Te1 has 4 Bi (1 at 3.01, 2 at 3.19 and 1 at 3.71 Å) and 1 Cs at 4.07 Å. Te2 and Te5 have 6 Bi at 3.18 to 3.74 Å. Te3, Te6 and Te9 have 2 Bi at 3.03 to 3.04 Å (97° apart) and 3 Cs at 3.94 to 4.26 Å. Te4 has 3 Bi (2 at 3.18 and 1 at 3.26 Å) and 2 Cs at 4.18 Å. Te7 has 4 Bi (2 at 3.12, 1 at 3.21 and 1 at 3.48 Å) and 1 Cs at 4.08 Å. Te8 has 5 Bi (1 at 3.07, 2 at 3.32 and 2 at 3.52 Å). Te10 has 3 Bi (1 at 3.05 and 2 at 3.13 Å) and 2 Cs at 4.15 Å. Te11 has 5 Bi (1 at 3.02, 2 at 3.39 and 2 at 3.65 Å). Te12 has 2 Bi at 3.05 Å (96° apart) and 4 Cs (2 at 4.21 and 2 at 4.82 Å).", "DFT ends in this structure from a learned potential's guess. From the starting structure it ends in a similar one, which isn't clearly lower.", "Formation energy: −0.359 eV per atom, from bcc Cs (space group Im-3m), rhombohedral Bi (space group R-3m) and trigonal Te (space group P3_121).", "Magnetism: no moments survive from a start with parallel spins.", "Band gap (LAK): 0.54 eV, direct, at Γ. Spin–orbit coupling, which is left out, may narrow or close this gap. In our tests on 266 insulators with bismuth, pooled over methods from PBE and r²SCAN to hybrids and G₀W₀, it took 0.45 eV off the gap in the median, and up to 1.7."]}, "run_times": {"this_calculation": ["The learned potential PET-MAD, first guess at the structure, which DFT may not use (44 atoms): 12 s on 4 vCPUs (AMD EPYC).", "VASP, LAK single point, 2 runs (44 atoms, 10 k-points, spin-polarised, light settings): 37 min each on 16 vCPUs (AMD EPYC).", "The learned potential PET-OMat, finite-difference Hessian to precondition DFT's relaxation, 5 runs (44 atoms): 13 to 24 s each on 4 vCPUs, summing to 90 s.", "VASP, LAK relaxation, 5 runs (44 atoms): from 71 min (40 k-points, 3 steps) to 4.1 h (20 k-points, 10 steps) on 32 vCPUs (AMD EPYC), summing to 11 h.", "VASP, LAK single point with band energies (44 atoms, 40 k-points, bands at 73 k-points): 97 min on 32 vCPUs (AMD EPYC).", "Together these used 432 vCPU-hours."]}}